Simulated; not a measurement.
{"formula": "AlN", "space_group": "P6_3mc", "property": "an insulator's optical gap, which is its quasiparticle gap less the exciton's binding", "method": {"name": "G₀W₀ with the Bethe–Salpeter equation, starting from the crystal as relaxed in r²SCAN", "program": "dft", "as_run": ["Optical gap by G₀W₀ and the Bethe–Salpeter equation, in the DFT code, from r²SCAN's states on its structure from r²SCAN. Spin–orbit coupling, phonons and the ions' screening are left out."], "by_quantity": ["optical gap: G₀W₀ and the Bethe–Salpeter equation, for the lowest exciton, which may be dark or indirect"], "in_general": "The lowest singlet exciton's binding energy is taken off G₀W₀'s gap from r²SCAN, which copper can make 1 eV too low. Spin–orbit coupling, phonons and the ions' screening are left out. The result missed 45 measured optical gaps above 3 eV by 0.4 eV on average, against HSE06's 0.8. It was 0.3 eV too high in d⁰ and f⁰ oxides under 5 eV, probably partly because our basis is incomplete, and averaged 0.3 too low above 5 eV. The DFT code calculates the quasiparticle levels and solves the equation. Our own scripts extrapolate both in k-points and basis, subtract the binding from the gap, and use the Wannier–Mott formula for an exciton that is too wide.", "caveats": ["No parameter was fitted to measurement, but r²SCAN is G₀W₀'s usual start here because it came nearest to measured gaps in tests, which may have included this crystal."]}, "notes": ["Optical gap by G₀W₀ and the Bethe–Salpeter equation, in the DFT code, from r²SCAN's states on its structure from r²SCAN. Spin–orbit coupling, phonons and the ions' screening are left out."], "values": {"optical_gap_by_G₀W₀_and_the_Bethe–Salpeter_equation_in_eV": 6.14, "energy_of_the_lowest_direct_exciton_by_G₀W₀_and_the_Bethe–Salpeter_equation_in_eV": 6.14, "excess_of_the_least_direct_gap_over_the_band_gap_by_G₀W₀_before_the_exciton_in_eV": 0, "binding_energy_of_the_exciton_that_the_optical_gap_counts_in_eV": 0.22, "band_gap_by_G₀W₀_before_the_exciton_in_eV": 6.36, "is_found_to_have_a_dark_or_weak_lowest_exciton_with_no_bright_line_within_0.4_eV_(counted_as_no_if_its_brightness_isn't_calculated)": false}, "structure": {"cell": {"a": 3.107, "c": 4.978}, "sites": [["Al", "2b", "1/3", "2/3", 0], ["N", "2b", "1/3", "2/3", 0.3816]], "relaxed_in": "r²SCAN", "starting_structure": "a measured one from the Crystallography Open Database"}, "notes_on_the_results": {"notes": ["Band gap by G₀W₀: 6.36 eV, direct, at Γ.", "On r²SCAN's bands, all moved by one shift, the equation binds the lowest singlet exciton by 0.22 eV below the least direct gap, with an electronic permittivity of 3.80 in the random-phase approximation, after numerical corrections to the 0.26 and 0.23 eV that meshes of 2025 and 4332 k-points give. G₀W₀'s own levels, by a run on a coarse mesh, hardly change that.", "The lowest singlet is bright.", "Optical gap: 6.14 eV, with a numerical error of about 0.06 eV."], "on_the_method": {"uncertainty_of_the_calculation": {"optical gap": "0.06 eV"}}}, "run_times": {"this_calculation": ["G₀W₀@r²SCAN quasiparticle energies with their ground state, 6 runs (4 atoms): from 6 s (18 k-points, 102 bands, 100 eV screening cutoff) to 26 min (18 k-points, 1,405 bands, 600 eV screening cutoff) on 4 vCPUs (Intel Xeon), summing to 41 min.", "r²SCAN single point with band energies, 3 runs (4 atoms): from 3 s (320 k-points, bands at 26 k-points) to 10 s (1,152 k-points, bands at 53 k-points) on 4 vCPUs (Intel Xeon), summing to 16 s.", "r²SCAN DFPT permittivity and Born charges with their ground state (4 atoms, 320 k-points, 384-point k-mesh for the field's response in a reduced basis, 864-point k-mesh for the sum of the electric susceptibility): 52 s on 4 vCPUs (Intel Xeon).", "BSE@r²SCAN singlet and triplet excitons with their ground state and RPA screening, 5 runs (4 atoms): from 2 s (144 k-points, 5 valence and 1 conduction band, 33 empty bands in the screening, 50 eV screening cutoff) to 8.0 min (4,332 k-points, 5 valence and 1 conduction band, 33 empty bands in the screening, 50 eV screening cutoff) on 16 vCPUs (AMD EPYC), summing to 9.7 min.", "BSE@G₀W₀@r²SCAN singlet exciton with its quasiparticle energies and ground state (4 atoms, 144 k-points, 5 valence and 1 conduction band, 94 empty bands in the screening, 100 eV screening cutoff): 37 s on 16 vCPUs (AMD EPYC).", "Together these used 5.6 vCPU-hours."]}}